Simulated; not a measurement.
{"formula": "Y2Co2Al", "space_group": "Cmmm", "property": "plasma frequency and Fermi velocity", "method": {"name": "r²SCAN", "program": "The DFT code and BoltzTraP2 26.3.1", "known_error": "In our tests on 28 metals, its plasma frequencies missed the measured ones by 13% in the median and were mostly too high, most of all in the magnets Fe and FeSn, at 1.7 and 2.6 times the measured."}, "notes": ["BoltzTraP2 interpolated the bands from 490 irreducible k-points. The sums over the Fermi surface are at 300 K, without spin–orbit coupling. The plasma frequency is Drude's, unscreened. All electrons are taken to have one mean free path λ, which isn't calculated. Correlations that make electrons heavier are left out.", "These are the figures of the magnetic order that is given, and can change much with that order.", "The remaining notes are on the crystal's structure and ground state.", "r²SCAN puts the magnetic metals Cr, Fe and Co too low in energy beside many of their compounds, so one that has been made can seem unstable, most of all where that element is among its competing phases.", "r²SCAN can give a metal moments that are too large, or that the real one lacks, and can choose the wrong order."], "caution": "The crystal's structure or ground state is in some doubt; see the notes after the results.", "values": {"plasma_frequency_eV": 2.97, "rms_fermi_velocity_1e5_m_per_s": 3.85, "resistivity_times_mean_free_path_1e-16_ohm_m2": 22.7, "lowest_plasma_frequency_eV": 2.3, "highest_plasma_frequency_eV": 3.78, "resistivity_times_mean_free_path_along_best_axis_1e-16_ohm_m2": 15.3, "resistivity_times_mean_free_path_along_worst_axis_1e-16_ohm_m2": 32.6}, "structure": {"cell": {"a": 3.757, "b": 13.361, "c": 3.965}, "sites": [["Y", "4i", 0, 0.1313, 0], ["Co", "4j", 0, 0.2944, 0.5], ["Al", "2c", 0.5, 0, 0.5]], "relaxed_in": "r²SCAN", "starting_structure": "a calculated one from the Alexandria database"}, "ground_state": {"method": "r²SCAN", "program": "dft", "energy_above_hull_meV_per_atom": 34, "magnetic_order": "antiferromagnetic"}, "notes_on_the_results": {"notes": ["The plasma frequency is 3.78 eV along a, 2.64 along c and 2.30 along b, with a root mean square of 2.97. On their own k-mesh, these sums have 0.45 states per eV and atom at the Fermi level.", "The resistivity times λ is 15.3 × 10⁻¹⁶ Ω m² along a, 27.9 along c and 32.6 along b, with a harmonic mean of 22.7.", "The remaining notes are on the crystal's structure and ground state.", "Another structure of this formula, one built by analogy with a form of Tb₂Co₂Al, in space group Immm, lies 26 meV per atom below the crystal."]}, "run_times": {"this_property": ["r²SCAN single point with band energies, 5 runs (10 atoms, 540 k-points, spin-polarised): from 31 s (bands at 81 k-points) to 47 s (bands at 192 k-points) on 16 vCPUs (Intel Xeon), summing to 3.3 min.", "BoltzTraP2, band interpolation and Boltzmann transport, 3 runs (10 atoms, 12 bands): from 4 s (81 irreducible k-points) to 7 s (490 irreducible k-points) on 4 vCPUs (AMD EPYC), summing to 17 s.", "Together these used 54 vCPU-minutes."]}}